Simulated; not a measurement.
{"formula": "RhZn2In", "space_group": "I-4m2", "property": "electric field gradients and quadrupole couplings", "method": {"name": "r²SCAN", "program": "dft", "known_error": "In our tests on 74 crystals, 83 quadrupole couplings of various elements lay typically 10% from the measured ones, and within 25% four times in five, though small ones can be far off."}, "notes": ["The gradients are for atoms at rest. Vzz is the tensor's principal value of largest size. A coupling is the size of eQVzz/h, for the isotope's tabulated quadrupole moment Q (Stone, IAEA, INDC(NDS)-0833, 2021). A site's number counts its element's sites in the structure's order.", "Spin–orbit coupling is left out, which can move the gradients at and beside In. In our tests it moved some heavy elements' by next to nothing, and Bi's in Bi₂Se₃ by over half."], "caution": "Some of these results are doubtful; see the notes after them.", "values": {"sites": {"Rh": {"Vzz_1e21_V_per_m2": -2.68, "asymmetry": 0.0}, "Zn1": {"Vzz_1e21_V_per_m2": 5.95, "asymmetry": 0.0, "isotope": "67Zn", "quadrupole_coupling_size_MHz": 17.6, "highest_NQR_line_MHz": 5.27}, "Zn2": {"Vzz_1e21_V_per_m2": -2.95, "asymmetry": 0.0, "isotope": "67Zn", "quadrupole_coupling_size_MHz": 8.7, "highest_NQR_line_MHz": 2.61}, "In": {"Vzz_1e21_V_per_m2": -6.42, "asymmetry": 0.0, "Vzz_axis": "along c", "isotope": "115In", "quadrupole_coupling_size_MHz": 120, "highest_NQR_line_MHz": 20.0}}}, "structure": {"cell": {"a": 3.859, "c": 8.228}, "sites": [["Rh", "2a", 0, 0, 0], ["Zn", "2b", 0, 0, 0.5], ["Zn", "2c", 0, 0.5, 0.25], ["In", "2d", 0, 0.5, 0.75]], "relaxed_in": "r²SCAN", "starting_structure": "a calculated one from the Alexandria database"}, "ground_state": {"method": "r²SCAN", "program": "dft", "energy_above_hull_meV_per_atom": 94, "magnetic_order": "none"}, "notes_on_the_results": {"notes": ["By Löwdin's projections, In's p orbital along the axis of Vzz holds 1.07 electrons, and the two across it 0.97 each on average. These counts move charge from anions to cations, so they compare only between sites with like neighbours, and to about 0.03 electron. In our tests an imbalance of under 0.2 electron followed the gradient poorly.", "At Rh, Zn1 and Zn2, a coarser mesh of k-points may change the gradient by up to a quarter, or by 0.04 × 10²¹ V/m² where it is small."]}, "run_times": {"this_property": ["r²SCAN single point with electric field gradients (4 atoms, 16,200 k-points): 27 s on 16 vCPUs (Intel Xeon).", "r²SCAN single point with electric field gradients (4 atoms, 6,615 k-points): 25 s on 4 vCPUs (AMD EPYC).", "r²SCAN single point (4 atoms, 3,456 k-points): 21 s on 4 vCPUs (AMD EPYC).", "Together these used 10 vCPU-minutes."]}}